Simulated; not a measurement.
{"formula": "Gd2Co2I", "space_group": "P-6m2", "property": "magnetic ground state among collinear orders", "method": {"name": "r²SCAN", "program": "dft", "known_error": "On metals of V to Ni other than oxides and halides in our tests, it told rightly whether a magnet has a net moment or is an antiferromagnet in 82 of 96, made strong magnets' net moments 14% too large on average, and gave moments to 13 of 22 that have no magnetic order. Its competing phases and elements may have used any of our builds. Put on one zero, their energies agreed within 0.13 meV per atom in nine of ten, but about one magnetic run in fifty ended in another state."}, "notes": ["The moments are spins alone, and a site's is that within a sphere whose radius is about 0.4 of its atom's shortest bond.", "A label such as Co1 counts that element's sites, in the structure's order.", "The values with spin–orbit coupling rest on a further run, with no atom moved and the spins started along c. All the others leave it out.", "Plain r²SCAN's moments in the antiferromagnetic metals that we tested were about right where the measured ones are large, but 1 to 2 μB too high where those are about 2 μB or less. Plain r²SCAN also gives moments, small or large, to many metals that have no magnetic order."], "caution": "Some of these results are doubtful; see the notes after them.", "structure": {"cell": {"a": 4.008, "c": 8.585}, "sites": [["Gd", "2g", 0, 0, 0.211], ["Co", "1c", "1/3", "2/3", 0], ["Co", "1e", "2/3", "1/3", 0], ["I", "1d", "1/3", "2/3", 0.5]], "relaxed_in": "r²SCAN", "starting_structure": "a calculated one from the Open Quantum Materials Database"}, "values": {"magnetic_order": "antiferromagnetic", "kind_of_order_is_decided_in_this_method": false, "net_moment_μB_per_formula_unit": 0.0, "site_moments_μB": {"Gd": [7.24, -7.24], "Co1": [1.72, -1.72], "Co2": [1.74, -1.74]}, "with_spin_orbit": {"sizes_of_spin_moments_μB": {"Gd": 7.26, "Co": 1.64}}, "without_it_on_the_same_k_points": {"sizes_of_spin_moments_μB": {"Gd": 7.21, "Co": 1.74}}, "list_of_orders": [{"order": "the ground state's order (spins opposed in none of the Co1–Co2 pairs at 2.31 Å, none of the Gd–Gd pairs at 3.61 Å, all at 4.98 Å and all of the Co1–Gd pairs at 2.93 Å)", "energy_meV_per_magnetic_atom": -40}, {"order": "Co opposed to Gd (spins opposed in none of the Co1–Co2 pairs at 2.31 Å, none of the Gd–Gd pairs at 3.61 Å, none at 4.98 Å and all of the Co1–Gd pairs at 2.93 Å)", "energy_meV_per_magnetic_atom": -39}, {"order": "spins opposed in none of the Co1–Co2 pairs at 2.31 Å, all of the Gd–Gd pairs at 3.61 Å, all at 4.98 Å and half of the Co1–Gd pairs at 2.93 Å", "energy_meV_per_magnetic_atom": -17.2}, {"order": "parallel spins", "energy_meV_per_magnetic_atom": 0}]}, "ground_state": {"method": "r²SCAN", "program": "dft", "energy_above_hull_meV_per_atom": 0}, "notes_on_the_results": {"notes": ["By their coarse meshes of k-points, the list's energies can be several meV off.", "The magnetic order is undecided, since the lowest states are too close to rank with confidence. One of them has a net moment of 12.2 μB per formula unit, and the values are for another. Co spins are parallel out to 8.34 Å, and opposed in all of the Co1–Co1 pairs at 8.58 Å and in all of the Co2–Co2 pairs at 8.58 Å. Gd spins are parallel out to 4.01 Å, and opposed in all of the Gd–Gd pairs at 4.96 Å and in none at 5.40 Å. The spins form alternating (001) layers, 1.8 to 5.0 Å apart.", "This is the lowest state found from 17 collinear starts. The list's distances and energies, per Gd or Co atom, are from rougher runs with fewer k-points, on the structure relaxed from parallel spins. With the two compared states relaxed and with the full k-points, this state lies 41 meV per Gd or Co atom below parallel spins. The list leaves out further states, from +3.3 up."]}}